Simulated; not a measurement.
{"formula": "YZrPd6", "space_group": "P4/mmm", "property": "orbital make-up of the electronic states", "method": {"name": "r²SCAN, with Löwdin's projections of the states", "program": "our DFT code", "known_error": "In our tests on 61 crystals, our DFT code and VASP agreed within 0.05 eV on a centre and 1 point on a share nine times in ten, but another choice of orbitals often changes a share by 10 to 60% of itself, and typically moves a centre by 0.1 eV, or by 0.3 for an early metal's d and 0.7 for a metal's p."}, "notes": ["Our DFT code projects the states on free atoms' orbitals, made orthogonal by Löwdin's method, and our own script averages over energy, so counts and shares are approximate.", "A shell's centre is the mean energy of the middle 80% of its filled states, over all its element's atoms, and its marks are the means around their 10% and 90% points. Its count includes its share of the bonds, so a formally empty shell has one too.", "Energies are from the Fermi level, and states are counted down to −12 eV, or −17 for Y 4d and Zr 4d. A shell may have gaps between its marks, so its centre is a mean and needn't be a level. Weight in a distant band can pull a mark far out, and the centre too.", "Densities of states are of both spins, and are converged to about 5%, except beside narrow peaks and in dips. Those at the Fermi level are averaged over about 0.1 eV, so beside a steep edge they take in its tail.", "The d shell of Y is wide enough to take in part of the neighbours' states, so its weight in the filled states and at the Fermi level can be too high."], "caution": "Some of these results are doubtful; see the notes after them.", "values": {"filled_shells": {"Y 4d": {"electrons_per_atom": 2.0, "centre_eV": -2.87, "lower_mark_eV": -4.7, "upper_mark_eV": -0.6}, "Zr 4d": {"electrons_per_atom": 2.8, "centre_eV": -3.12, "lower_mark_eV": -4.9, "upper_mark_eV": -0.6}, "Pd 4d": {"electrons_per_atom": 9.3, "centre_eV": -2.94, "lower_mark_eV": -4.6, "upper_mark_eV": -1.2}}, "states_at_the_fermi_level_per_eV_per_atom": 0.19, "mean_states_per_eV_per_atom_in_ranges_from_the_fermi_level": {"−1.5 to 0 eV": 0.81, "−0.3 to 0 eV": 0.26, "0 to 0.3 eV": 0.14, "0 to 1.5 eV": 0.16}, "shares_at_the_fermi_level_percent": {"Zr 4d": 24, "Y 4d": 15, "Pd 4d": 15, "the rest": 46}, "states_at_the_fermi_level_per_eV_per_atom_of_its_element": {"Y 4d": 0.22, "Zr 4d": 0.37, "Pd 4d": 0.037}}, "structure": {"cell": {"a": 4.041, "c": 8.101}, "sites": [["Y", "1a", 0, 0, 0], ["Zr", "1b", 0, 0, 0.5], ["Pd", "1c", 0.5, 0.5, 0], ["Pd", "1d", 0.5, 0.5, 0.5], ["Pd", "4i", 0, 0.5, 0.2596]], "relaxed_in": "r²SCAN", "starting_structure": "a calculated one from the Alexandria database"}, "ground_state": {"method": "r²SCAN", "program": "our DFT code", "energy_above_hull_meV_per_atom": 0, "magnetic_order": "none"}, "notes_on_the_results": {"notes": ["Within 1.5 eV of the Fermi level the density of states, per eV and atom and averaged over about 0.1 eV, is highest (1.32) at the lower end of that range. Within 1.5 eV of the Fermi level it is lowest (0.046) at +1.10 eV.", "The rest of the states lies in shells that aren't named, such as most elements' outer s, or in no orbital, as between the atoms. At the Fermi level it is so large that the named shells are a poor description. Most metals' empty p shells aren't projected on, so their neighbours' counts and shares take in part of that weight."]}, "run_times": {"this_property": ["Our DFT code, r²SCAN single point with density of states (8 atoms, 405 k-points, 2,048-point k-mesh for the density of states): 47 s on 4 vCPUs (AMD EPYC)."]}}